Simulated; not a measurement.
{"formula": "Zn4P6N12S", "space_group": "I-43m", "property": "point defect", "of": {"defect": "N on S's site"}, "method": {"name": "r²SCAN supercell at one k-point, searched from several starting structures in PBEsol, corrected for its size, and set against HSE06's band edges", "program": "VASP 6.6.1, with our DFT code for the band edges and the permittivity, our DFT code for the search for higher spins, and pydefect 0.10.1 for the correction"}, "notes": ["Charges from +1 to −1 were calculated, in a supercell of 92 atoms whose images lie 11.6 Å apart. There, at one mean-value k-point, away from Γ, VASP relaxed nine defect structures with PBEsol, and then, with r²SCAN, the best at each charge that the defect held. A relaxation stops, often at its first step in the second functional, once it is predicted to gain under 4 meV more in the first or 8 meV in the second, and that gain is counted. One that runs out of steps may have up to 50 meV left. The size correction (after Kumagai and Oba) uses a static permittivity of 8.1.", "The remaining notes are on the crystal's structure and ground state.", "The gap in r²SCAN is typically 20 to 30% too narrow, by our tests."], "caution": "Some of these results are doubtful; see the notes after them.", "values": {"host_band_gap_eV": 5.83, "stable_charges": null, "transition_levels": [{"charges": "0/-1", "above_valence_band_eV": 1.34, "below_conduction_band_eV": 4.48}], "formation_energy_with_fermi_level_at_valence_band_top_eV": {"0": 3.6, "-1": 4.95}, "formation_energy_with_fermi_level_in_mid_gap_eV": 2.04, "growth_for_these_energies": {"chemical_potentials_from_elements_at_0_K_eV": {"N": -0.91, "S": -1.77}, "in_equilibrium_with": ["solid ZnS from the Materials Project", "solid ZnP₂ from the Materials Project", "solid Zn₃P₂ from the Materials Project"]}, "opposite_growth": {"chemical_potentials_from_elements_at_0_K_eV": {"N": -0.91, "S": -0.97}, "in_equilibrium_with": ["elemental P", "solid ZnS from the Materials Project", "solid ZnP₂ from the Materials Project"], "adds_to_formation_energy_eV": 0.8}, "unpaired_electrons": {"0": 1, "-1": 0}, "capture_of_a_carrier": {"charge_before": 0, "captures": "electron", "zero_phonon_line_eV": 4.48, "relaxation_energy_eV": 2.07, "mean_phonon_energy_meV": 26, "huang_rhys_factor": 79.7, "classical_barrier_to_nonradiative_capture_eV": 0.7, "emission_peak_if_radiative_eV": 2.41, "emission_width_at_300_K_eV": 0.8}}, "structure": {"cell": {"a": 8.176}, "sites": [["Zn", "8c", 0.1658, 0.1658, 0.1658], ["P", "12d", 0.25, 0.5, 0], ["N", "24g", 0.1401, 0.1401, 0.41], ["S", "2a", 0, 0, 0]], "relaxed_in": "r²SCAN", "starting_structure": "a calculated one from the Materials Project"}, "ground_state": {"method": "r²SCAN", "program": "our DFT code", "energy_above_hull_meV_per_atom": 0, "magnetic_order": "none"}, "notes_on_the_results": {"notes": ["Aligned by the mean electrostatic potential, HSE06's valence-band top lies 0.68 eV below r²SCAN's, and its conduction-band bottom 0.34 eV above r²SCAN's, whose gap is 4.81 eV with the supercell's settings. Unless it is said below, a deep level stays put while those edges move, so its depth changes by that edge's shift.", "It isn't known whether the defect can turn positive.", "At a charge of −1, it has 4 Zn at 2.02 Å, where S had 4 Zn at 2.35 Å. At a charge of 0, with one unpaired electron and 93% of the atoms' spin on one N, it has 3 Zn at 2.01 Å, where S had 4 Zn at 2.35 Å (of which 1 Zn is now 3.40 Å away), and lies 0.5 Å off the site.", "By these energies the crystal can't form from N₂ at 1000 K and 1 bar (−1.03 eV for N), so the growth that needs the least of that gas is taken, whether or not it is the best.", "Where a closed shell's last filled and first empty orbitals lay close in energy and were at least partly localised, our DFT code relaxed it in r²SCAN both without spin and as a triplet. For the charge of +1, where they lay 0.05 eV apart, the triplet was then relaxed in VASP too, and there it puts a hole into the valence band, and so isn't counted as a state of the defect; its total energy is 0.69 eV lower than the closed shell's. With the true, wider gap the defect might hold such a triplet, so the spin at +1 is unsure in r²SCAN. No state with opposed spins and no net moment was sought.", "For the charge of +1 the higher spin is passed over only for how its spread carriers are counted. With the true, wider gap the defect might hold them otherwise than in r²SCAN, and that spin might then be the lower. So the energy at a charge of +1 turns on that, and isn't settled. That leaves the list of stable charges unsettled.", "At a charge of 0 the defect can capture an electron from the conduction-band bottom, which frees 4.48 eV. The atoms then move, by 7.5 amu^½ Å in mass-weighted distance, and give 2.07 eV to phonons, so the emission peaks at 2.41 eV. Of that relaxation, 0.27 eV is the correction for the cell's size, mostly for the ions' polarisation beyond it. The motion and its forces are only those within the cell. By the forces that set off that motion, the phonons' mean energy is 26 meV, and so the Huang–Rhys factor is 80. That makes the band 0.55 eV wide at half its height in the cold, and 0.80 eV at 300 K. The two states' parabolas cross 0.70 eV up, which is the classical barrier to capture without light. Any error in HSE06's gap passes into these energies. Stiff modes rule the phonons' mean energy, so the Huang–Rhys factor is a lower bound. In our tests in GaN, this method's emission peaks were 0.15 to 0.9 eV too low.", "This method gives each carrier all of its band edge's move from r²SCAN to HSE06, or none of it, though a carrier may really take a part. Carriers that several atoms near the defect share are given none, which may leave the calculated state too low at a charge of +1. So the energy at a charge of +1 turns on that, and isn't settled.", "With the Fermi level less than 0.88 eV below the conduction-band bottom its energy is below zero, so it would form until it had pushed the Fermi level back.", "Only the nearest neighbours are listed, so longer bonds may be left out. HSE06 often makes so wide a gap too narrow, by a few tenths of an eV or, in the widest, by over 2 eV, so levels may lie further from one edge or both than is given, and one just inside the true gap may be missed. The edges' error also passes into the formation energies of charged states, and of those with a shallow or localised carrier.", "With two or more holes, this defect may have a lower structure than the search found, since the atoms around it can then bond or move in more ways than were tried. So the values that this is likeliest to change aren't given, and the others are for the structures that were found."], "on_the_method": {"known_error": "This sort of defect wasn't checked systematically, but donors' levels deeper than 0.1 eV were 0.4 eV from measured ones on average, and anion vacancies' 0.6 eV; formation energies were 0.5 eV off for Schottky and Frenkel pairs, nearly all in halides, and a like calculation of neutral oxygen vacancies was 0.8 eV off."}}, "run_times": {"this_property": ["Our DFT code, r²SCAN single point (23 atoms, 32 k-points): 10 s on 4 vCPUs (AMD EPYC).", "Our DFT code, HSE06 single point with band energies (23 atoms, 3×3×3 k-mesh, bands at 4 k-points): 62 s on 16 vCPUs (AMD EPYC).", "Our DFT code, r²SCAN single point with band energies (23 atoms, 4×4×4 k-mesh, bands at 4 k-points): 13 s on 4 vCPUs (AMD EPYC).", "Our DFT code, r²SCAN DFPT Γ-point phonons, permittivity and Born charges with their ground state (23 atoms, 32 k-points, further k-points of its own for the field's response): 43 s on 16 vCPUs (AMD EPYC).", "pydefect, finite-size charge corrections, 12 runs: 2 to 4 s each on 4 vCPUs, summing to 28 s.", "Our DFT code, r²SCAN relaxation of a supercell's atoms, to compare its spins, 2 runs (92 atoms, 1 k-point, 3 steps): 4.5 min and 5.4 min (spin-polarised) on 4 vCPUs (Intel Xeon).", "Its runs, timed or not, include those on the perfect crystal, and any on an element, but not those behind its hull of competing phases."]}}